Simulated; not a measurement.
{"fragment": "Co(CH3CH(CH3)NCHCNCH(CH3)CH3)(iPr-dad)", "formula": "CoC16H31N4", "abbreviations": {"iPr-dad": "1,4-diisopropyl-1,4-diazabutadiene, C8H16N2"}, "face": "CoSi₂(111)", "about": "Part of a network of reactions for the thermal atomic layer deposition of CoSi2 on itself. The slab was cut from the crystal at rev-vdW-DF2's lattice (a = 5.349 Å), and is 10.7 Å thick, with its lowest 50% of atoms held and Si outermost. In rev-vdW-DF2 it had the lowest surface energy of 18 endings of 9 low-index faces that aren't polar, each in its smallest cell, at chemical potentials midway between those of the film's equilibria with its two neighbouring solids. In rev-vdW-DF2's tests of this slab with Cl, CO and an adatom, a finer k-mesh than the energies' moved an energy of adsorption by up to 0.02 eV (1.6%), a wider cell (where the site was the same) by 0.01 eV (1.2%), and more held layers by 0.09 eV (7.5%), where the percentages are of those energies' mean size.", "method": "Plane-wave PAW DFT. rev-vdW-DF2 made the structures and vibrations, from starts that learned potentials proposed, and r²SCAN+rVV10, optB88-vdW and RPBE are single points on those structures. optB88-vdW is close kin to rev-vdW-DF2, so their agreement shows little, and RPBE has no dispersion, so it binds large fragments too weakly. A star marks what is adsorbed. Each fragment is alone in its cell on a clean face, where a film that grows is crowded and rough. Energies are electronic, with no zero-point energy unless they say so. The slab is Co48Si96, with its lowest 72 atoms held, in a cell of 1.49 nm² by 30 Å, with a dipole correction. Its k-mesh is 2×2 shifted for structures and 3×3 shifted for energies, which are extrapolated from a Gaussian smearing of 0.2 eV. Each energy had a search for lower electronic states. rev-vdW-DF2's also tested for a magnet, and the other methods have spin only where it found one. Free molecules and solids were relaxed in rev-vdW-DF2 too, in cells and meshes of their own, and each method has one cutoff for them and the slab. Atoms count as bonded within 1.22 times the sum of their covalent radii plus 0.1 Å, and hollows of different stacking aren't told apart. Wavenumbers are with the slab held still, so by the reduced mass the stretch of a bond to one of its atoms is too low, by up to about half where that atom is much the lighter.", "search": "The learned potential PET-MAD relaxed 112 starts, which were made by docking it at random sites. It then tried 96 changes to the lowest. Another learned potential relaxed 144 more starts. DFT relaxed 3 of the proposed structures.", "known_errors": ["Against 9 binding energies of H, O and small molecules on Ru, Rh and Ir, derived from measurements, the mean absolute error was 0.33 eV (29% of the mean size) in rev-vdW-DF2, 0.49 (43%) in r²SCAN+rVV10, 0.33 (29%) in optB88-vdW and 0.29 (25%) in RPBE. In rev-vdW-DF2, all of them were too strong. RPBE's error is mostly that of NH₃ and two alkanes, which it binds too weakly or not at all. In rev-vdW-DF2, 7 differences between them of over 0.2 eV (0.61 on average) were 25% off, and 100% had the right sign. So rev-vdW-DF2 missed our pass mark (0.2 eV and 25%, with differences under 50% off and 85% right in sign). Trends between faces are barely tested. No measured case had a halogen, a precursor or a large ligand, or was on Mo or a compound.", "In all 26 whole reactions that were checked against tabulated enthalpies (of metal halides, carbonyls and RuO₄), all four methods put the way from the gaseous precursor to the film too far uphill, by a mean 1.6 to 1.9 eV a molecule (47% to 57% of the mean size). Their spread doesn't show this error, and how it's shared among the steps is unknown.", "A random 75 early fragments were searched again, about three times as hard and from another seed. In rev-vdW-DF2 that found a state over 0.1 eV lower (3% of a mean formation energy) in 6 of them, by at most 0.8 eV. The larger ones among them had had about 50 to 65 starts on PET-MAD, where later ones have 112."], "first_starts_that_became_something_else_on_PET-MAD": {"Co(CH3CH(CH3)NCCNCH(CH3)CH3)(iPr-dad)* + H*": 5, "Co(CH3CH(CH3)NCHCNCH(CH3)CH3)2* + H*": 2, "Co(CH3CH(CH3)NCH)(CH3CH(CH3)NC)(iPr-dad)*": 1, "Co(CH3CH(CH3)NCHCH(NCH(CH3)2)N(CH(CH3)2)CHCNCH(CH3)CH3)*": 1, "others": 1}, "formation_energy_eV": {"reaction": "Co(solid) + 16 CH4(g) + 4 NH3(g) → Co(CH3CH(CH3)NCHCNCH(CH3)CH3)(iPr-dad)* + 22.5 H2(g)", "rev-vdW-DF2": 12.24, "r²SCAN+rVV10": 14.12, "optB88-vdW": 11.91, "RPBE": 19.14, "range": "7.23 eV, 50% of their mean size (2.21 eV without RPBE)", "signs": "agree"}, "in_rev-vdW-DF2": {"bonded": "Co to 3 Co and 4 Si; N to 1 Si (×4); C to 1 Co and 1 Si", "bonds_to_the_slab_Å": {"Co1–Si(s)": [2.23, 2.4, 2.52, 2.59], "Co1–Co(s)": [2.52, 2.56, 2.79], "N12–Si(s)": [1.91], "N17–Si(s)": [1.74], "N38–Si(s)": [1.82], "C39–Co(s)": [1.93], "C39–Si(s)": [2.39], "N42–Si(s)": [1.94]}, "own_bonds_Å": {"C2–C6": 1.52, "C6–C8": 1.53, "C6–N12": 1.5, "N12–C13": 1.33, "Co1–C15": 2.09, "C13–C15": 1.44, "C15–N17": 1.44, "N17–C18": 1.46, "C18–C20": 1.53, "C18–C24": 1.53, "C28–C32": 1.53, "C32–C34": 1.52, "Co1–N38": 2.05, "C32–N38": 1.48, "Co1–C39": 1.98, "N38–C39": 1.42, "C39–C40": 1.43, "C40–N42": 1.31, "N42–C43": 1.48, "C43–C45": 1.52, "C43–C49": 1.53}, "bader_charge_e": -2.42, "bader_charges_e": {"Co1": 0.14, "C2": 0.01, "C6": 0.3, "C8": 0.02, "N12": -1.35, "C13": 0.52, "C15": 0.22, "N17": -1.41, "C18": 0.37, "C20": 0.01, "C24": 0.02, "C28": 0.01, "C32": 0.34, "C34": 0.01, "N38": -1.33, "C39": 0.03, "C40": 0.56, "N42": -1.33, "C43": 0.34, "C45": 0.02, "C49": 0.01}, "work_function_eV": {"clean": 5.15, "with_it": 3.45}, "d_band_centre_of_the_bonded_atoms_when_clean_eV": -1.25, "largest_move_of_a_slab_atom_Å": 0.27, "poses_and_their_eV_above_it_on_the_structures_mesh": [["Co to 3 Co and 4 Si; N to 1 Si (×4); C to 1 Co and 1 Si", 0.0], ["Co to 3 Co and 4 Si; N to 1 Si (×4); C to 1 Co and 1 Si", 0.5], ["Co to 1 Co and 2 Si; N to 1 Si (×4); C to 1 Co and 1 Si (×3)", 0.83]], "structure_Å": "Co1 0.00 0.00 0.83; C2 0.07 -4.67 3.41; H3 -0.05 -5.73 3.67; H4 -0.78 -4.39 2.77; H5 0.01 -4.10 4.35; C6 1.40 -4.50 2.69; H7 1.42 -5.26 1.89; C8 2.60 -4.74 3.60; H9 3.54 -4.66 3.04; H10 2.54 -5.76 4.02; H11 2.62 -4.02 4.43; N12 1.56 -3.19 1.97; C13 1.02 -2.11 2.53; H14 0.28 -2.31 3.32; C15 1.28 -0.71 2.32; H16 0.89 -0.14 3.18; N17 2.59 -0.31 1.88; C18 3.67 -0.10 2.84; H19 4.56 0.03 2.20; C20 3.49 1.18 3.66; H21 2.56 1.14 4.25; H22 3.44 2.05 3.00; H23 4.32 1.32 4.36; C24 3.89 -1.33 3.72; H25 3.00 -1.53 4.34; H26 4.73 -1.16 4.41; H27 4.10 -2.22 3.11; C28 -2.12 2.98 3.38; H29 -2.03 3.42 4.39; H30 -2.28 3.80 2.66; H31 -3.02 2.34 3.37; C32 -0.85 2.21 3.04; H33 -0.68 1.40 3.77; C34 0.36 3.14 3.04; H35 0.53 3.54 4.05; H36 1.27 2.61 2.72; H37 0.20 3.99 2.36; N38 -0.97 1.59 1.70; C39 -1.83 0.51 1.37; C40 -2.72 0.01 2.37; H41 -2.42 -0.06 3.42; N42 -3.96 -0.23 2.04; C43 -4.90 -0.56 3.15; H44 -4.30 -0.45 4.08; C45 -6.00 0.48 3.17; H46 -6.67 0.30 4.02; H47 -6.59 0.44 2.24; H48 -5.59 1.50 3.25; C49 -5.41 -2.00 3.11; H50 -5.97 -2.21 4.03; H51 -4.57 -2.71 3.03; H52 -6.07 -2.16 2.25; Si(s) 0.00 0.27 -1.55; Co(s) -2.10 0.29 -0.53; Co(s) 1.15 -1.55 -0.84; Co(s) 1.21 2.00 -0.68; Si(s) -1.00 -1.79 -0.03; Si(s) -0.94 2.27 0.01; Si(s) 2.43 0.15 0.20; Si(s) 2.19 -3.38 0.17; Si(s) -4.32 0.13 0.17"}, "run_times": ["a search for a fragment's poses with the learned potential PET-MAD (196 atoms): 2,924 s on 16 vCPUs (AMD EPYC).", "relaxations with a learned potential, and not DFT (196 atoms): 51 s on one shared H100.", "rev-vdW-DF2 relaxation of a slab, 4 runs (144 to 196 atoms): 66 to 869 s each on 16 vCPUs (AMD EPYC).", "rev-vdW-DF2 single point on a slab, with a search for lower electronic states, 3 runs (144 to 196 atoms): 41 to 863 s each on 16 vCPUs (AMD EPYC).", "r²SCAN+rVV10 single point on a slab, with a search for lower electronic states, 2 runs (144 to 196 atoms): 256 to 524 s each on 16 vCPUs (AMD EPYC).", "optB88-vdW single point on a slab, with a search for lower electronic states, 2 runs (144 to 196 atoms): 76 to 128 s each on 16 vCPUs (AMD EPYC).", "RPBE single point on a slab, with a search for lower electronic states, 2 runs (144 to 196 atoms): 65 to 107 s each on 16 vCPUs (AMD EPYC).", "rev-vdW-DF2 force constants of an adsorbate by finite differences in the DFT code, 9 runs (196 atoms): 993 to 2,186 s each on 16 vCPUs (AMD EPYC)."]}